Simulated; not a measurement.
{"step": "N2H4* → 2 NH2*", "covered_by": "CO*, 8 in the cell, or 7.8 a nm²", "face": "Ir(111)", "about": "Part of a network of reactions for the thermal atomic layer deposition of Ir on itself. The slab was cut from the crystal at rev-vdW-DF2's lattice (a = 3.859 Å), and is 11.1 Å thick, with its lowest 67% of atoms held. In rev-vdW-DF2's tests of this slab with Cl, CO and an adatom, a finer k-mesh than the energies' moved an energy of adsorption by up to 0.02 eV (1.0%), a wider cell (where the site was the same) by 0.05 eV (2.3%), and more held layers by 0.06 eV (2.9%), where the percentages are of those energies' mean size.", "method": "Plane-wave PAW DFT in our DFT code. rev-vdW-DF2 made the structures and vibrations, from starts that learned potentials proposed, and r²SCAN+rVV10, optB88-vdW and RPBE are single points on those structures. optB88-vdW is close kin to rev-vdW-DF2, so their agreement shows little. RPBE has no dispersion, so it binds large fragments too weakly, to the slab and to each other. A star marks what is adsorbed. Energies are electronic, with no zero-point energy unless they say so. PET-MAD ran with D3 dispersion. The slab is Ir96, with its lowest 64 atoms held, in a cell of 1.03 nm² by 27.5 Å, with a dipole correction. Its k-mesh is 2×2 shifted for structures and 3×3 shifted for energies, which are extrapolated from a Gaussian smearing of 0.2 eV. Each energy had a search for lower electronic states. rev-vdW-DF2's also tested for a magnet, and the other methods have spin only where it found one. In a bond or a structure the slab's atoms are marked (s) and the layer's (l), and z is from the slab's highest atom under the layer alone. Atoms count as bonded within 1.22 times the sum of their covalent radii plus 0.1 Å, and hollows of different stacking aren't told apart. Wavenumbers are with the slab held still, so by the reduced mass the stretch of a bond to one of its atoms is too low, by up to about half where that atom is much the lighter. The layer is held still too, so the stretch of a heavy atom's bond to one of its light atoms can be several times too low. The layer's copies are spectators, and whatever the equation names is added to them. Every structure has that same count, which stay whole on the slab but are arranged anew, and its energy is taken against the layer alone, as its own search arranged it, which needn't be the lowest way. What is added can squeeze the spectators into the rest of a small cell, which can cost more than on a wide face at this coverage. Only a metal atom that is added, bare or in a complex, may bond to spectators, and not if one of its ligands is their like. Any other bond to one counts as another species, and so as another step. Whether such a layer would form, or last at a process's temperature, isn't tested here. Each reactant and product is at its lowest found, in a cell of its own with the whole layer.", "the_layer_alone_in_rev-vdW-DF2": {"copies_by_their_bonds": {"C to 1 Ir": 8}}, "search": "The learned potential PET-MAD began 18 scans and 40 guesses with the bonds half made, tried tops in 64 further arrangements of the spectators, and refined the lowest. DFT tried 3 of its lowest paths, and a lower one may exist. Moves between sites, of the spectators too, are taken to be faster than the step.", "known_errors": ["Against 15 barriers of small molecules on Ru, Rh, Ir and NiAl, derived from measurements (three are those of functionals that match molecular beams, one of them RPBE), the mean absolute error was 0.41 eV (46% of the mean size) in rev-vdW-DF2, 0.50 (55%) in r²SCAN+rVV10, 0.35 (39%) in optB88-vdW and 0.16 (18%) in RPBE. On average rev-vdW-DF2 put the 7 from the gas 0.56 eV (77%) too low, the 5 splittings on the surface 0.29 eV (31%) too low and the 3 recombinations 0.28 eV (22%) too high. In rev-vdW-DF2, 29 differences between them of over 0.2 eV (0.87 on average) were 58% off, and 86% had the right sign. So rev-vdW-DF2 missed our pass mark (0.2 eV and 25%, with differences under 50% off and 85% right in sign). RPBE met it. Trends between faces are barely tested. No measured case had a halogen, a precursor or a large ligand, or was on Mo or a silicide.", "That check is of clean faces. Among spectators only two values were checked, water's binding among O on Ru and CO's barrier to burning among O on Rh (with 0.44 of a layer, against the measured 0.5), and the mean absolute error was 0.18 eV (20% of the mean size) in rev-vdW-DF2, 0.33 (37%) in r²SCAN+rVV10, 0.18 (21%) in optB88-vdW and 0.27 (30%) in RPBE. These are too few for a pass.", "A lower arrangement may exist. A fragment that is no step's reactant has seldom had such a start.", "Of 161 random states and tops on covered faces, a search twice as long from another seed found one lower by over 0.1 eV for 29 (18%), by 1.12 eV at most, and only a higher one for 25. It found one for 1 of the 2 that had none.", "In 14 random cases with no spin in the narrower cells, VASP's r²SCAN+rVV10 gave the saddles' heights over their two ends within 0.008 eV of this program's on average (1.0% of their mean size), and 0.04 eV at worst."], "outcome": "The top is a saddle that was converged on DFT's forces, with a negative curvature along its mode. DFT relaxations from its two sides gave the structures before and after it. Those could stop at 0.05 eV/Å, so either may be a shelf and no true minimum. The saddle's mode hardly changes the reacting N–N distance, so it's mainly another motion, such as a turn, a slide or an approach to the slab.", "top_above_the_reactants_eV": {"covered": {"rev-vdW-DF2": 0.72, "r²SCAN+rVV10": 0.71, "optB88-vdW": 0.58, "RPBE": 0.69, "range": "0.14 eV, 21% of their mean size (0.14 eV without RPBE)"}, "clean": {"rev-vdW-DF2": 0.23, "r²SCAN+rVV10": 0.32, "optB88-vdW": 0.18, "RPBE": 0.2}}, "top_above_the_free_molecule_eV": {"covered": {"rev-vdW-DF2": -0.78, "r²SCAN+rVV10": -1.03, "optB88-vdW": -0.78, "RPBE": 0.67, "range": "1.70 eV, 209% of their mean size (0.25 eV without RPBE)", "signs": "differ, but only by RPBE's"}, "clean": {"rev-vdW-DF2": -1.5, "r²SCAN+rVV10": -1.67, "optB88-vdW": -1.46, "RPBE": -0.54}}, "top_above_the_products_eV": {"covered": {"rev-vdW-DF2": 1.41, "r²SCAN+rVV10": 1.56, "optB88-vdW": 1.37, "RPBE": 1.39, "range": "0.19 eV, 13% of their mean size (0.19 eV without RPBE)"}, "clean": {"rev-vdW-DF2": 1.4, "r²SCAN+rVV10": 1.59, "optB88-vdW": 1.36, "RPBE": 1.32}}, "reaction_energy_eV": {"covered": {"rev-vdW-DF2": -0.7, "r²SCAN+rVV10": -0.85, "optB88-vdW": -0.78, "RPBE": -0.71, "range": "0.15 eV, 20% of their mean size (0.15 eV without RPBE)", "signs": "agree"}, "clean": {"rev-vdW-DF2": -1.17, "r²SCAN+rVV10": -1.27, "optB88-vdW": -1.18, "RPBE": -1.12}}, "rise_of_the_top_from_the_clean_face_eV": {"rev-vdW-DF2": 0.72, "r²SCAN+rVV10": 0.64, "optB88-vdW": 0.69, "RPBE": 1.21, "range": "0.57 eV, 70% of their mean size (0.08 eV without RPBE)", "signs": "agree"}, "rates": {"about": "By transition-state theory, at kT/h over the highest in free energy of the top and the two sides, with no tunnelling, diffusion or count of equivalent paths. Where two fragments meet, a constant is per site, and is to be multiplied by both coverages. The adsorbate's atoms vibrate harmonically on a rigid slab, with imaginary modes and those under 50 cm⁻¹ raised to that, which understates the entropy of what is loosely bound. They leave out the layer's own vibrations and the entropy of its arrangements.", "°C": [200, 300, 400], "forward": {"rev-vdW-DF2_zero_point_change_to_the_top_eV": -0.18, "rev-vdW-DF2_prefactor_over_the_top_at_300_°C_per_s": "2.7e+13", "log10_rate_constant_per_s": {"rev-vdW-DF2": [7.6, 8.8, 9.6], "r²SCAN+rVV10": [7.7, 8.8, 9.6], "optB88-vdW": [9.0, 9.9, 10.6], "RPBE": [7.9, 9.0, 9.8], "range": [1.4, 1.1, 1.0], "range_without_RPBE": [1.4, 1.1, 1.0]}}, "backward": {"rev-vdW-DF2_zero_point_change_to_the_top_eV": -0.09, "rev-vdW-DF2_prefactor_over_the_top_at_300_°C_per_s": "2.9e+13", "log10_rate_constant_per_s": {"rev-vdW-DF2": [-0.8, 1.8, 3.6], "r²SCAN+rVV10": [-2.3, 0.5, 2.5], "optB88-vdW": [-0.3, 2.2, 4.0], "RPBE": [-0.6, 2.0, 3.8], "range": [2.0, 1.7, 1.5], "range_without_RPBE": [2.0, 1.7, 1.5]}}, "from_the_gas": {"about": "Of an ideal gas that is trapped at every collision, and then either leaves or takes this step, on 15 sites a nm². It assumes a free way to where the path begins, which may be a ready hole in the layer, so the real chance may be orders of magnitude lower.", "collisions_per_site_and_s_at_10_Pa": [14000.0, 13000.0, 12000.0], "log10_chance_per_collision_if_the_way_in_is_free": {"rev-vdW-DF2": [0.0, 0.0, 0.0], "r²SCAN+rVV10": [0.0, 0.0, 0.0], "optB88-vdW": [0.0, 0.0, 0.0], "RPBE": [-10.9, -9.6, -8.6], "range": [10.9, 9.6, 8.6], "range_without_RPBE": [0.0, 0.0, 0.0]}}}, "in_rev-vdW-DF2": {"apart": {"N2H4*": "N to 1 Ir (×2)", "NH2*": "N to 2 Ir"}, "along_the_path": {"before": {"eV_against_the_top_on_the_structures_mesh": -0.59, "parting_N1–N4_Å": 1.48, "bonded": "N to 1 Ir (×2)"}, "top": {"eV_against_the_top_on_the_structures_mesh": 0.0, "parting_N1–N4_Å": 2.58, "bonded": "N to 1 Ir (×2)"}, "after": {"eV_against_the_top_on_the_structures_mesh": -0.79, "parting_N1–N4_Å": 2.54, "bonded": "N to 2 Ir; N to 1 Ir"}}, "at_the_top": {"bonds_to_the_slab_Å": {"N1–Ir(s)": [1.94], "N4–Ir(s)": [1.98]}, "own_bonds_Å": {"N1–H2": 1.02, "N1–H3": 1.02, "N4–H5": 1.02, "N4–H6": 1.02}, "bader_charge_e": -0.31, "bader_charges_e": {"N1": -0.9, "H2": 0.38, "H3": 0.4, "N4": -0.93, "H5": 0.37, "H6": 0.38}, "work_function_eV": {"the_layer_alone": 6.23, "with_it": 5.75}, "wavenumbers_cm-1": "308i 174 189 262 336 385 415 485 565 594 779 795 1486 1498 3361 3362 3477 3482", "to_the_nearest_spectators_Å": ["N4–C(l) 2.70", "N1–C(l) 2.74", "H5–O(l) 2.94"], "structure_Å": "N1 0.00 0.00 1.81; H2 -0.24 0.87 2.28; H3 0.56 -0.62 2.40; N4 2.57 -0.08 1.84; H5 2.72 0.84 2.27; H6 2.94 -0.82 2.44; Ir(s) -0.08 -0.22 -0.12; Ir(s) 2.62 -0.23 -0.14; C(l) 5.27 -0.12 1.78; C(l) -2.74 -0.09 1.78; O(l) 2.82 3.70 2.91"}}, "doubts": ["The barrier to getting through the layer from the gas has no estimate here, and may be what limits this step."], "run_times": ["a search for a fragment's layers with the learned potential PET-MAD (136 atoms): 3,047 s on 16 vCPUs (AMD EPYC).", "anneals by molecular dynamics, and relaxations with a learned potential, and not DFT (112 atoms): 83 s on one shared H100.", "relaxations with a learned potential, and not DFT (112 atoms): 2 s on one shared H100.", "rev-vdW-DF2 relaxation of a slab in our DFT code, 5 runs (112 atoms): 79 to 132 s each on 16 vCPUs (AMD EPYC).", "rev-vdW-DF2 single point on a slab in our DFT code, with a search for lower electronic states, 3 runs (112 to 118 atoms): 47 to 474 s each on 16 vCPUs (AMD EPYC).", "a search for a fragment's poses with the learned potential PET-MAD (102 atoms): 273 s on 16 vCPUs (AMD EPYC).", "a search for a step's saddles with the learned potential PET-MAD, 2 runs (102 to 118 atoms): 837 to 849 s each on 16 vCPUs (AMD EPYC).", "a search for a fragment's poses among spectators with the learned potential PET-MAD (118 atoms): 552 s on 16 vCPUs (AMD EPYC).", "rev-vdW-DF2 search for a saddle and its ends in our DFT code, with the learned potential PET-MAD choosing the steps (118 atoms): 1,946 s on 16 vCPUs (AMD EPYC).", "r²SCAN+rVV10 single point on a slab in our DFT code, with a search for lower electronic states, 2 runs (112 to 118 atoms): 358 to 615 s each on 16 vCPUs (AMD EPYC, Intel Xeon).", "optB88-vdW single point on a slab in our DFT code, with a search for lower electronic states, 2 runs (112 to 118 atoms): 72 to 140 s each on 16 vCPUs (AMD EPYC, Intel Xeon).", "RPBE single point on a slab in our DFT code, with a search for lower electronic states, 2 runs (112 to 118 atoms): 49 to 88 s each on 16 vCPUs (AMD EPYC).", "rev-vdW-DF2 force constants of an adsorbate by finite differences in our DFT code (118 atoms): 1,039 s on 16 vCPUs (AMD EPYC)."]}